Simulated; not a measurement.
{"fragment": "Mo((CH3)3CN)2(N(CH3)2)2", "formula": "MoC12H30N4", "covered_by": "N(CH3)2*, 5 in the cell, or 3.0 a nm²", "face": "Mo(321)", "about": "Part of a network of reactions for the thermal atomic layer deposition of Mo on itself. The slab was cut from the crystal at rev-vdW-DF2's lattice (a = 3.149 Å), and is 8.2 Å thick, with its lowest 45% of atoms held. It has narrow (110) terraces, between close-packed steps. In rev-vdW-DF2's tests of this slab with Cl, CO and an adatom, a finer k-mesh than the energies' moved an energy of adsorption by up to 0.02 eV (0.9%), a wider cell (where the site was the same) by 0.010 eV (0.5%), and more held layers by 0.007 eV (0.4%), where the percentages are of those energies' mean size.", "method": "Plane-wave PAW DFT in our DFT code. rev-vdW-DF2 made the structures and vibrations, from starts that learned potentials proposed, and r²SCAN+rVV10, optB88-vdW and RPBE are single points on those structures. optB88-vdW is close kin to rev-vdW-DF2, so their agreement shows little. RPBE has no dispersion, so it binds large fragments too weakly, to the slab and to each other. A star marks what is adsorbed. Energies are electronic, with no zero-point energy unless they say so. PET-MAD ran with D3 dispersion. The slab is Mo99, with its lowest 45 atoms held, in a cell of 1.67 nm² by 30 Å, with a dipole correction. Its k-mesh is 2×2 shifted for structures and 2×2 shifted for energies, which are extrapolated from a Gaussian smearing of 0.2 eV. Each energy had a search for lower electronic states. rev-vdW-DF2's also tested for a magnet, and the other methods have spin only where it found one. In a bond or a structure the slab's atoms are marked (s) and the layer's (l), and z is from the slab's highest atom under the layer alone. Atoms count as bonded within 1.22 times the sum of their covalent radii plus 0.1 Å, and hollows of different stacking aren't told apart. Wavenumbers are with the slab held still, so by the reduced mass the stretch of a bond to one of its atoms is too low, by up to about half where that atom is much the lighter. The layer is held still too, so the stretch of a heavy atom's bond to one of its light atoms can be several times too low. The layer's copies are spectators, and whatever the equation names is added to them. Every structure has that same count, which stay whole on the slab but are arranged anew, and its energy is taken against the layer alone, as its own search arranged it, which needn't be the lowest way. What is added can squeeze the spectators into the rest of a small cell, which can cost more than on a wide face at this coverage. Only a metal atom that is added, bare or in a complex, may bond to spectators, and not if one of its ligands is their like. Any other bond to one counts as another species, and so as another step. Whether such a layer would form, or last at a process's temperature, isn't tested here.", "the_layer_alone_in_rev-vdW-DF2": {"copies_by_their_bonds": {"N to 2 Mo": 5}}, "known_errors": ["Against 9 binding energies of H, O and small molecules on Ru, Rh and Ir, derived from measurements, the mean absolute error was 0.33 eV (29% of the mean size) in rev-vdW-DF2, 0.49 (43%) in r²SCAN+rVV10, 0.33 (29%) in optB88-vdW and 0.29 (25%) in RPBE. In rev-vdW-DF2, all of them were too strong. RPBE's error is mostly that of NH₃ and two alkanes, which it binds too weakly or not at all. In rev-vdW-DF2, 7 differences between them of over 0.2 eV (0.61 on average) were 25% off, and 100% had the right sign. So rev-vdW-DF2 missed our pass mark (0.2 eV and 25%, with differences under 50% off and 85% right in sign). Trends between faces are barely tested. No measured case had a halogen, a precursor or a large ligand, or was on Mo or a compound.", "In all 26 whole reactions that were checked against tabulated enthalpies (of metal halides, carbonyls and RuO₄), all four methods put the way from the gaseous precursor to the film too far uphill, by a mean 1.6 to 1.9 eV a molecule (47% to 57% of the mean size). Their spread doesn't show this error, and how it's shared among the steps is unknown.", "That check is of clean faces. Among spectators only two values were checked, water's binding among O on Ru and CO's barrier to burning among O on Rh (with 0.44 of a layer, against the measured 0.5), and the mean absolute error was 0.18 eV (20% of the mean size) in rev-vdW-DF2, 0.33 (37%) in r²SCAN+rVV10, 0.18 (21%) in optB88-vdW and 0.27 (30%) in RPBE. These are too few for a pass.", "A lower arrangement may exist. A fragment that is no step's reactant has seldom had such a start.", "Of 161 random states and tops on covered faces, a search twice as long from another seed found one lower by over 0.1 eV for 29 (18%), by 1.12 eV at most, and only a higher one for 25. It found one for 1 of the 2 that had none.", "In 14 random cases with no spin in the narrower cells, VASP's r²SCAN+rVV10 gave the saddles' heights over their two ends within 0.008 eV of this program's on average (1.0% of their mean size), and 0.04 eV at worst."], "search": "The learned potential PET-MAD relaxed 56 starts, and then 32 changes to the lowest. The starts brought the free molecule down onto the layer or into a hole in it, or took its poses from the clean face, so a lower form may lie behind a barrier. One more had DFT's state on the clean face, held while the spectators settled. Some were set aside, as it broke up (1 start). Another learned potential relaxed the lowest again. DFT relaxed 6 of the proposed structures.", "reaction": "Mo((CH3)3CN)2(N(CH3)2)2(g) → Mo((CH3)3CN)2(N(CH3)2)2*", "its_energy_eV": {"covered": {"rev-vdW-DF2": -0.59, "r²SCAN+rVV10": -0.71, "optB88-vdW": -0.89, "RPBE": 0.4, "range": "1.29 eV, 199% of their mean size (0.30 eV without RPBE)", "signs": "differ, but only by RPBE's"}, "clean": {"rev-vdW-DF2": -4.97, "r²SCAN+rVV10": -5.71, "optB88-vdW": -4.96, "RPBE": -0.73}}, "rise_from_the_clean_face_eV": {"rev-vdW-DF2": 4.38, "r²SCAN+rVV10": 5.0, "optB88-vdW": 4.08, "RPBE": 1.13, "range": "3.87 eV, 106% of their mean size (0.92 eV without RPBE)", "signs": "agree"}, "in_rev-vdW-DF2": {"bonded": "it lies clear of the slab", "bonded_on_the_clean_face": "Mo to 5 Mo; N to 1 Mo (×4); C to 1 Mo; H to 1 Mo", "bonds_to_the_slab_Å": "none, and the nearest contact is 4.21 Å", "own_bonds_Å": {"C2–C6": 1.54, "C6–C7": 1.54, "C6–C11": 1.54, "Mo1–N15": 1.76, "C6–N15": 1.44, "C16–C20": 1.54, "C20–C21": 1.54, "C20–C25": 1.54, "Mo1–N29": 1.77, "C20–N29": 1.44, "Mo1–N34": 1.98, "C30–N34": 1.45, "N34–C35": 1.45, "Mo1–N43": 1.98, "C39–N43": 1.45, "N43–C44": 1.45}, "bader_charge_e": -0.0, "bader_charges_e": {"Mo1": 2.16, "C2": 0.03, "C6": 0.4, "C7": 0.03, "C11": 0.03, "N15": -1.08, "C16": 0.03, "C20": 0.4, "C21": 0.03, "C25": 0.03, "N29": -1.08, "C30": 0.35, "N34": -1.09, "C35": 0.35, "C39": 0.34, "N43": -1.1, "C44": 0.34}, "work_function_eV": {"the_layer_alone": 3.42, "with_it": 3.33}, "wavenumbers_cm-1": "24 26 28 37 42 50 52 57 59 68 71 73 81 86 94 126 140 163 192 195 202 214 221 229 236 242 249 264 274 277 278 283 292 309 320 328 337 354 359 364 365 457 506 507 518 560 568 579 584 790 792 892 893 894 894 930 930 955 967 1008 1009 1011 1012 1039 1039 1067 1069 1107 1110 1122 1133 1153 1154 1189 1191 1194 1196 1197 1232 1236 1242 1334 1335 1336 1337 1365 1369 1385 1387 1405 1410 1417 1418 1422 1427 1429 1431 1431 1431 1433 1437 1437 1438 1440 1441 1444 1445 1454 1456 1460 1462 2834 2849 2857 2863 2876 2882 2889 2896 2936 2937 2938 2939 2943 2945 3003 3005 3005 3005 3012 3012 3015 3016 3017 3017 3019 3020 3023 3026 3027 3033", "to_the_nearest_spectators_Å": ["H42–H(l) 2.40", "H10–H(l) 2.44", "N43–H(l) 2.48"], "structure_Å": "Mo1 0.00 0.00 6.66; C2 -1.85 -3.27 7.29; H3 -2.63 -2.50 7.33; H4 -2.34 -4.25 7.16; H5 -1.31 -3.27 8.25; C6 -0.88 -3.00 6.12; C7 0.21 -4.08 6.08; H8 -0.23 -5.07 5.89; H9 0.75 -4.12 7.03; H10 0.93 -3.86 5.28; C11 -1.65 -2.96 4.80; H12 -2.42 -2.18 4.83; H13 -2.14 -3.93 4.60; H14 -0.97 -2.74 3.96; N15 -0.24 -1.72 6.34; C16 -3.39 1.45 7.96; H17 -3.34 0.44 8.38; H18 -4.43 1.79 7.96; H19 -2.81 2.12 8.61; C20 -2.82 1.46 6.53; C21 -3.64 0.52 5.64; H22 -3.64 -0.50 6.06; H23 -3.20 0.47 4.63; H24 -4.68 0.86 5.56; C25 -2.85 2.89 5.96; H26 -3.88 3.26 5.91; H27 -2.26 3.57 6.60; H28 -2.43 2.91 4.95; N29 -1.44 1.02 6.59; C30 1.41 -0.93 9.18; H31 1.52 -1.81 8.53; H32 2.43 -0.59 9.48; H33 0.89 -1.24 10.11; N34 0.69 0.13 8.50; C35 0.50 1.29 9.36; H36 -0.07 2.07 8.83; H37 -0.04 1.02 10.28; H38 1.47 1.72 9.66; C39 1.37 2.09 4.96; H40 2.34 2.54 5.27; H41 0.56 2.66 5.42; H42 1.30 2.22 3.86; N43 1.29 0.69 5.32; C44 2.31 -0.11 4.66; H45 2.18 -1.17 4.91; H46 3.33 0.20 4.97; H47 2.25 0.01 3.56; H(l) 3.59 2.24 3.15; H(l) 0.85 -4.32 2.88; H(l) -0.11 0.39 3.30"}, "notes": ["Mo((CH3)3CN)2(N(CH3)2)2* is bound differently on the clean face (Mo to 5 Mo; N to 1 Mo (×4); C to 1 Mo; H to 1 Mo), so the two faces' values are of unlike states."], "doubts": ["Some of these results are doubtful; see the notes after them."], "notes_on_the_results": {"doubts": ["Mo((CH3)3CN)2(N(CH3)2)2* had the program's warning on its electronic state: density in vacuum.", "In rev-vdW-DF2 1 of 6 starts of Mo((CH3)3CN)2(N(CH3)2)2* didn't stay as they were. The lowest of those became Mo((CH3)3CN)(N(CH3)2)2* + (CH3)3CN*, 0.19 eV below the given state, which may be short-lived.", "In rev-vdW-DF2 3 of 7 starts of Mo((CH3)3CN)2(N(CH3)2)2* on the clean face didn't stay as they were. The lowest of those became Mo((CH3)3CN)2(N(CH3)2)* + N(CH3)2*, 1.67 eV below the given state, which may be short-lived."]}, "run_times": ["a search for a fragment's layers with the learned potential PET-MAD (216 atoms): 6,592 s on 16 vCPUs (Intel Xeon).", "anneals by molecular dynamics, and relaxations with a learned potential, and not DFT (144 atoms): 97 s on one shared H100.", "relaxations with a learned potential, and not DFT, 2 runs (144 to 191 atoms): 1 to 2 s each on one shared H100.", "rev-vdW-DF2 relaxation of a slab in our DFT code, 10 runs (144 to 191 atoms): 239 to 1,945 s each on 16 vCPUs (AMD EPYC, Intel Xeon).", "rev-vdW-DF2 single point on a slab in our DFT code, with a search for lower electronic states, 5 runs (144 to 191 atoms): 79 to 1,401 s each on 16 vCPUs (AMD EPYC, Intel Xeon).", "a search for a fragment's poses with the learned potential PET-MAD (146 atoms): 4,624 s on 16 vCPUs (Intel Xeon).", "a search for a fragment's poses among spectators with the learned potential PET-MAD (191 atoms): 3,118 s on 16 vCPUs (AMD EPYC).", "a search for spectators' places around a held fragment with the learned potential PET-MAD (191 atoms): 518 s on 16 vCPUs (Intel Xeon).", "r²SCAN+rVV10 single point on a slab in our DFT code, with a search for lower electronic states, 3 runs (144 to 191 atoms): 417 to 1,309 s each on 16 vCPUs (AMD EPYC, Intel Xeon).", "optB88-vdW single point on a slab in our DFT code, with a search for lower electronic states, 3 runs (144 to 191 atoms): 117 to 287 s each on 16 vCPUs (Intel Xeon).", "RPBE single point on a slab in our DFT code, with a search for lower electronic states, 3 runs (144 to 191 atoms): 114 to 217 s each on 16 vCPUs (AMD EPYC, Intel Xeon).", "rev-vdW-DF2 force constants of an adsorbate by finite differences in our DFT code, 8 runs (191 atoms): 1,609 to 3,074 s each on 16 vCPUs (AMD EPYC, Intel Xeon).", "rev-vdW-DF2 relaxation with a molecule's height held in our DFT code, with the learned potential PET-MAD choosing the steps, 2 runs (191 atoms): 965 to 1,285 s each on 16 vCPUs (AMD EPYC, Intel Xeon)."]}